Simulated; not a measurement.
{"formula": "TiOCl3", "space_group": "P2_1", "property": "orbital make-up of the electronic states", "method": {"name": "r²SCAN+rVV10, with Löwdin's projections of the states", "program": "our DFT code", "known_error": "In our tests on 61 crystals, our DFT code and VASP agreed within 0.05 eV on a centre and 1 point on a share nine times in ten, but another choice of orbitals often changes a share by 10 to 60% of itself, and typically moves a centre by 0.1 eV, or by 0.3 for an early metal's d and 0.7 for a metal's p."}, "notes": ["Our DFT code projects the states on free atoms' orbitals, made orthogonal by Löwdin's method, and our own script averages over energy, so counts and shares are approximate.", "A shell's centre is the mean energy of the middle 80% of its filled states, over all its element's atoms, and its marks are the means around their 10% and 90% points. Its count includes its share of the bonds, so a formally empty shell has one too.", "What a shell has below the lowest energy that is counted, as in the 2s bands of N, O and F, is left out, so its count can be short.", "Energies are from the valence-band top, and states are counted down to −12 eV. A shell may have gaps between its marks, so its centre is a mean and needn't be a level. Weight in a distant band can pull a mark far out, and the centre too.", "The shares of the highest filled and the lowest empty state are means over any states that are degenerate with them. Those within 0.3 eV can differ, since a flatter band nearby can outweigh that state.", "The rest of the states lies in shells that aren't named, such as most elements' outer s, or in no orbital, as between the atoms. Most metals' empty p shells aren't projected on, so their neighbours' counts and shares take in part of that weight.", "The remaining notes are on the crystal's structure and ground state.", "The gap of a halide in r²SCAN+rVV10 is typically 25 to 35% too narrow, by our tests."], "caution": "The crystal's structure or ground state is in some doubt; see the notes after the results.", "values": {"filled_shells": {"Ti 3d": {"electrons_per_atom": 2.1, "centre_eV": -2.88, "lower_mark_eV": -4.8, "upper_mark_eV": -1.1}, "O 2p": {"electrons_per_atom": 4.9, "centre_eV": -3.18, "lower_mark_eV": -5.0, "upper_mark_eV": -1.1}, "Cl 3p": {"electrons_per_atom": 5.1, "centre_eV": -1.68, "lower_mark_eV": -3.8, "upper_mark_eV": -0.3}}, "shares_within_0.3_eV_of_the_valence_band_top_percent": {"Cl 3p": 96, "O 2p": 3, "Ti 3d": 1, "the rest": 1}, "shares_within_0.3_eV_of_the_conduction_band_bottom_percent": {"Ti 3d": 74, "Cl 3p": 22, "O 2p": 2, "the rest": 3}, "shares_of_the_highest_filled_state_percent": {"Cl 3p": 99}, "shares_of_the_lowest_empty_state_percent": {"Ti 3d": 80, "Cl 3p": 18, "O 2p": 1, "the rest": 1}}, "structure": {"cell": {"a": 3.74, "b": 14.394, "c": 9.02, "beta": 100.79}, "sites": [["Ti", "2a", -0.1409, 0, 0.2141], ["Ti", "2a", 0.5214, 0.534, 0.5194], ["O", "2a", -0.0431, 0.0334, 0.432], ["O", "2a", 0.6206, 0.5187, 0.7413], ["Cl", "2a", -0.2507, 0.0399, -0.0251], ["Cl", "2a", -0.1408, 0.847, 0.2168], ["Cl", "2a", 0.0358, 0.7719, 0.9355], ["Cl", "2a", 0.4573, 0.4109, 0.3757], ["Cl", "2a", 0.116, 0.7094, 0.7456], ["Cl", "2a", 0.4566, 0.665, 0.3932]], "relaxed_in": "r²SCAN+rVV10", "starting_structure": "a calculated one from the Alexandria database"}, "ground_state": {"method": "r²SCAN+rVV10", "program": "our DFT code", "energy_above_hull_meV_per_atom": 30, "magnetic_order": "none"}, "notes_on_the_results": {"notes": ["The remaining notes are on the crystal's structure and ground state.", "The crystal's relaxation moved far from the starting structure."]}, "run_times": {"this_property": ["Our DFT code, r²SCAN+rVV10 single point with density of states (20 atoms, 63 k-points, 420-point k-mesh for the density of states): 3.1 min on 16 vCPUs (Intel Xeon)."]}}